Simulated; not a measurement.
{"formula": "La2ZnCoO6", "space_group": "R-3", "property": "phonon spectrum", "method": {"name": "harmonic phonons by finite displacements in r²SCAN+U", "program": "The DFT code for the forces and phonopy 4.13 for the interpolation, with our own scripts for the force constants and sums", "known_error": "In our tests of r²SCAN on magnetic insulators, mostly with a U, the highest optical frequency at Γ, without any longitudinal shift, was typically 1% from the measured one and at worst 35% (17 crystals), and the entropy, which lacks the spins' part, up to 22% too low (4)."}, "notes": ["The force constants are from frozen waves at 4 distinct wavevectors, on a superlattice that is at least 10 Å across.", "The LO–TO splitting is from Born charges and ε∞ found by perturbation theory with PBEsol+U, on the crystal as relaxed in PBEsol+U, with a U of 3.32 eV on Co, so the longitudinal modes and the highest frequency are less sure than the rest.", "The sums over the modes are given whether or not the crystal survives to each temperature, and leave out anharmonicity, thermal expansion and the spins' part.", "An instability between the calculated wavevectors could be missed, as could a weak one to a uniform strain.", "The Debye temperature is that of a Debye spectrum with the same mean frequency, and can lie far from the usual one, which rests on the sound waves.", "The dispersion's lines are in the reciprocal axes of the conventional cell, and run from Γ up to the wave that doubles the primitive cell. A point with * is interpolated, which is least sure for the lowest branches, and can make a real mode imaginary. At ζ = 0 the longitudinal modes have their shift for that direction.", "Wavevectors q are in the reciprocal axes of the conventional cell.", "The remaining notes are on the crystal's structure and ground state.", "In our tests on oxides, the gap in r²SCAN with a U missed measured ones by 0.5 eV on average, and was about as often too wide as too narrow.", "r²SCAN+U can choose the wrong magnetic order, or give one to a crystal that really has none."], "caution": "Some of these results are doubtful; see the notes after them.", "values": {"has_imaginary_modes": false, "highest_frequency_cm-1": 679, "optical_frequencies_at_gamma_cm-1": [61, 61, 122, 133, 161, 161, 162, 162, 218, 225, 225, 260, 273, 273, 370, 382, 404, 418, 418, 435, 435, 445, 445, 548, 591, 591, 654], "frequencies_at_zone_boundary_cm-1": {"q = (0, 1/2, 1)": [67, 81, 95, 109, 123, 130, 162, 168, 175, 192, 208, 224, 248, 266, 293, 293, 312, 334, 374, 379, 402, 431, 442, 475, 487, 557, 582, 582, 590, 622], "q = (1/2, 0, 1/2)": [71, 88, 100, 104, 105, 125, 141, 152, 162, 183, 210, 215, 217, 258, 264, 280, 313, 344, 371, 395, 400, 425, 484, 490, 494, 506, 520, 526, 638, 679], "q = (0, 0, 3/2)": [94, 94, 108, 108, 115, 120, 184, 184, 192, 192, 214, 217, 217, 251, 285, 308, 308, 360, 390, 390, 429, 429, 435, 446, 508, 508, 523, 523, 625, 666]}, "dispersion_cm-1": {"(ζ, 0, 0)": {"ζ = 0": [0, 0, 0, 61, 61, 122, 133, 161, 162, 162, 181, 218, 225, 253, 260, 273, 312, 370, 382, 404, 418, 418, 435, 445, 445, 478, 548, 591, 650, 654], "ζ = 3/4*": [81, 82, 106, 110, 120, 129, 162, 169, 175, 187, 200, 214, 238, 249, 277, 289, 313, 364, 381, 393, 406, 422, 449, 467, 486, 512, 526, 573, 623, 657], "ζ = 3/2": [67, 81, 95, 109, 123, 130, 162, 168, 175, 192, 208, 224, 248, 266, 293, 293, 312, 334, 374, 379, 402, 431, 442, 475, 487, 557, 582, 582, 590, 622]}, "(ζ, ζ, 0)": {"ζ = 0": [0, 0, 0, 61, 61, 122, 133, 161, 162, 162, 181, 218, 225, 253, 260, 273, 312, 370, 382, 404, 418, 418, 435, 445, 445, 478, 548, 591, 650, 654], "ζ = 1/3*": [72, 86, 90, 104, 114, 132, 161, 166, 175, 189, 210, 212, 239, 244, 282, 287, 303, 345, 376, 390, 410, 426, 467, 476, 487, 521, 530, 576, 628, 651], "ζ = 1/2": [67, 81, 95, 109, 123, 130, 162, 168, 175, 192, 208, 224, 248, 266, 293, 293, 312, 334, 374, 379, 402, 431, 442, 475, 487, 557, 582, 582, 590, 622]}, "(0, 0, ζ)": {"ζ = 0": [0, 0, 0, 61, 61, 122, 161, 161, 162, 162, 175, 225, 225, 260, 273, 273, 283, 370, 404, 409, 418, 418, 435, 435, 445, 445, 591, 591, 622, 654], "ζ = 3/4*": [57, 57, 106, 106, 111, 118, 166, 166, 171, 175, 175, 224, 224, 267, 278, 288, 288, 372, 408, 408, 415, 425, 425, 428, 471, 471, 568, 568, 623, 661], "ζ = 3/2": [94, 94, 108, 108, 115, 120, 184, 184, 192, 192, 214, 217, 217, 251, 285, 308, 308, 360, 390, 390, 429, 429, 435, 446, 508, 508, 523, 523, 625, 666]}}, "density_of_states": {"bin_width_cm-1": 40, "percent_of_modes": [0, 4, 13, 7, 11, 8, 6, 8, 2, 8, 6, 7, 5, 4, 3, 4, 3]}, "mean_frequency_cm-1": 310, "mean_frequency_by_element_cm-1": {"La": 126, "Zn": 202, "Co": 347, "O": 383}, "debye_temperature_of_the_mean_frequency_K": 595, "widest_gap_cm-1": 18, "branch_groups": [{"branches": 17, "range_cm-1": [0, 316], "kinetic_energy_percent": {"O": 40, "La": 35, "Zn": 17}}, {"branches": 13, "range_cm-1": [334, 679], "kinetic_energy_percent": {"O": 87, "Co": 12}}], "zero_point_energy_meV_per_atom": 57.7, "vibrational_free_energy_meV_per_atom": {"50 K": 57, "100 K": 56, "200 K": 45, "298 K": 26, "600 K": -70, "1000 K": -253}, "vibrational_entropy_J_per_K_mol_atoms": {"50 K": 1.6, "100 K": 5.9, "200 K": 14.8, "298 K": 22.2, "600 K": 37.6, "1000 K": 49.9}, "isochoric_heat_capacity_J_per_K_mol_atoms": {"50 K": 3.6, "100 K": 9.2, "200 K": 16.6, "298 K": 20.2, "600 K": 23.5, "1000 K": 24.4}, "isochoric_specific_heat_at_298_K_J_per_g_K": 0.405, "mean_on_site_force_constant_N_per_m": {"La": 165, "Zn": 173, "Co": 496, "O": 161}, "rms_displacement_along_one_axis_at_298_K_Å": {"La": 0.074, "Zn": 0.068, "Co": 0.055, "O": 0.093}, "rms_displacement_along_one_axis_at_0_K_Å": {"La": 0.034, "Zn": 0.038, "Co": 0.033, "O": 0.06}, "rms_displacement_by_axis_at_298_K_Å": {"La": {"c": 0.073, "perpendicular to c": 0.074}, "Zn": {"c": 0.067, "perpendicular to c": 0.068}, "Co": {"c": 0.055, "perpendicular to c": 0.055}, "O": {"c": 0.1, "perpendicular to c": 0.089}}}, "structure": {"cell": {"a": 5.52, "c": 13.186}, "sites": [["La", "6c", 0, 0, 0.2506], ["Zn", "3a", 0, 0, 0], ["Co", "3b", 0, 0, 0.5], ["O", "18f", 0.0161, 0.449, 0.2478]], "relaxed_in": "r²SCAN+U (U = 2.3 eV on Co)", "starting_structure": "a calculated one from the Materials Project"}, "ground_state": {"method": "r²SCAN+U", "program": "dft", "energy_above_hull_meV_per_atom": 0, "magnetic_order": "antiferromagnetic"}, "notes_on_the_results": {"notes": ["Those differ slightly, which adds to the error of any difference between the runs, and can by itself fail a check.", "The optical frequencies at Γ are without the shift of the longitudinal modes, which takes none above the highest.", "The zone's boundary is listed only where a wave doubles the cell. The softest mode there has 75% of its kinetic energy on La and 25% on O. O moves furthest.", "The forces are those of its calculated antiferromagnetic order at 0 K."]}, "run_times": {"this_property": ["r²SCAN+U single point, 51 runs (spin-polarised): from 12 s (20 atoms, 108 k-points) to 2.2 min (40 atoms, 54 k-points) on 16 vCPUs, summing to 53 min.", "PBEsol+U single point (20 atoms, 49 k-points, spin-polarised): 24 s on 4 vCPUs (AMD EPYC).", "PBEsol+U search for the lowest filling of the orbitals, 2 runs (20 atoms, 16 k-points, spin-polarised, light settings): 6 to 75 s each on 4 vCPUs (AMD EPYC).", "PBEsol+U single point, 3 runs (20 atoms, spin-polarised): from 7 s (25 k-points, light settings) to 11 s (49 k-points) on 4 vCPUs (AMD EPYC), summing to 25 s.", "PBEsol+U single point (20 atoms, 196 k-points, spin-polarised): 11 s on 16 vCPUs (AMD EPYC).", "PBEsol+U relaxation (20 atoms, 49 k-points, spin-polarised, 5 steps): 12 s on 16 vCPUs (AMD EPYC).", "PBEsol+U single point with band energies, 3 runs (20 atoms, 196 k-points, spin-polarised): from 13 s (bands at 23 k-points) to 16 s (bands at 48 k-points) on 16 vCPUs (AMD EPYC), summing to 42 s.", "PBEsol+U DFPT permittivity and Born charges with their ground state (20 atoms, 108 k-points, further k-points of its own for the field's response, spin-polarised): 1.7 min on 16 vCPUs (AMD EPYC).", "phonopy, phonon spectrum and thermal properties from given force constants (10 atoms): 3 s on 4 vCPUs (AMD EPYC).", "phonopy, phonon density of states from given force constants (10 atoms): 2 s on 4 vCPUs (AMD EPYC).", "phonopy, phonon dispersion from given force constants (10 atoms): 2 s on 4 vCPUs (AMD EPYC).", "Together these used 15 vCPU-hours."]}}